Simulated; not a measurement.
{"formula": "Na2AuBi", "space_group": "Cmcm", "property": "spin–orbit splittings at the band edges", "method": {"name": "r²SCAN with spin–orbit coupling", "program": "dft", "known_error": "In our tests on 11 semiconductors with no atom heavier than tellurium, r²SCAN's split-off energies were typically 5% under the measured ones (in Carrier and Wei, arXiv:cond-mat/0403409), while its gaps are usually too narrow, and its spin splittings have had only one test against measurement (Sakano et al., arXiv:1205.3005)."}, "notes": ["The bands, and so the gap, were made self-consistent with spin–orbit coupling, with no atom moved.", "The crystal has an inversion, which with time reversal keeps every level twofold, so no band's spins are split.", "Coordinates of k are in the reciprocal axes of the conventional cell.", "The remaining notes are on the crystal's structure and ground state.", "The ground state's two gaps alone don't show whether spin–orbit coupling has inverted the bands.", "Without spin–orbit coupling, the gap in r²SCAN+rVV10 of a compound of Pb, Bi or Po can be far wider than the real one, as it is in PbTe and Bi₂Te₃.", "With spin–orbit coupling a gap in r²SCAN+rVV10 is usually too narrow, unless the bands are inverted, so it needn't be nearer the real one than the gap without."], "caution": "Some of these results are doubtful; see the notes after them.", "structure": {"cell": {"a": 9.35, "b": 7.644, "c": 5.822}, "sites": [["Na", "8g", 0.1798, 0.3265, 0.25], ["Au", "4a", 0, 0, 0], ["Bi", "4c", 0, 0.6913, 0.25]], "relaxed_in": "r²SCAN+rVV10", "starting_structure": "a calculated one from the Materials Project"}, "values": {"r²SCAN_gap_without_the_coupling_eV": 0.51, "r²SCAN_gap_with_the_coupling_eV": 0.26, "valence_top_at": "near k = (0, 0.63, 0)", "conduction_bottom_at": "Γ", "valence_spin_splitting_meV": 0, "valence_spin_splitting_coefficient_α_eV_Å": 0, "conduction_spin_splitting_meV": 0, "conduction_spin_splitting_coefficient_α_eV_Å": 0}, "ground_state": {"method": "r²SCAN+rVV10", "program": "dft", "energy_above_hull_meV_per_atom": 0, "magnetic_order": "none"}, "notes_on_the_results": {"notes": ["In so narrow a gap the coupling may have inverted the bands, which this calculation doesn't check.", "Without the coupling, neither edge is a threefold level that lies clear of the other bands, so no split-off energy is given.", "The remaining notes are on the crystal's structure and ground state.", "Learned potentials relaxed some other structures of this formula and put them higher, and DFT didn't calculate them, so one may still be lower."]}, "run_times": {"this_property": ["r²SCAN single point, 2 runs (8 atoms): 6 s (48 k-points) and 14 s (180 k-points) on 4 vCPUs (AMD EPYC).", "r²SCAN single point with band energies, 5 runs (8 atoms, 120 k-points): from 10 s (bands at 10 k-points) to 22 s (bands at 119 k-points) on 4 vCPUs (AMD EPYC), summing to 75 s.", "r²SCAN+SOC single point with band energies (8 atoms, 105 k-points, with a search for the band edges over many further k-points): 11 s on 16 vCPUs (AMD EPYC).", "Together these used 9.3 vCPU-minutes."]}}